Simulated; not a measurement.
{"formula": "SrPb2I6", "space_group": "C2/m", "property": "Bader charges", "method": {"name": "r²SCAN+rVV10, with Bader's analysis of the density", "program": "our DFT code", "known_error": "In our tests on over 100 crystals, our DFT code's and VASP's mean charges of an element differed by 0.01 e in the median, and by about 0.3 e at most, in perchlorates, where our DFT code's match a calculation with all the electrons."}, "notes": ["Sites are numbered by element in the order of the structure's list, and are given only where an element's atoms differ by 0.05 e or more.", "A Bader charge is not an oxidation state: in a salt it's usually smaller, and in an alloy it also counts how the atoms share the space.", "Our own script averages the atoms' charges, and gives any maximum of the density on a bond between two like atoms of a non-metal or metalloid to those atoms.", "The values leave out spin–orbit coupling.", "The remaining notes are on the crystal's structure and ground state.", "Without spin–orbit coupling, the gap in r²SCAN+rVV10 of a halide of Tl or Pb is typically about 10% too narrow.", "With spin–orbit coupling a gap in r²SCAN+rVV10 is usually too narrow, so it needn't be nearer the real one than the gap without."], "structure": {"cell": {"a": 19.399, "b": 4.63, "c": 8.84, "beta": 99.12}, "sites": [["Sr", "2a", 0, 0, 0], ["Pb", "4i", 0.3324, 0, 0.6629], ["I", "4i", 0.171, 0, 0.0819], ["I", "4i", 0.1636, 0, 0.5928], ["I", "4i", 0.501, 0, 0.7398]], "relaxed_in": "r²SCAN+rVV10", "starting_structure": "a calculated one from the Alexandria database"}, "values": {"mean_charges_e": {"Sr": 1.53, "Pb": 1.0, "I": -0.59}, "charges_of_unlike_sites_e": {"I1": -0.59, "I2": -0.5, "I3": -0.68}, "mean_basin_volumes_Å3": {"Sr": 20.3, "Pb": 26.9, "I": 52.1}}, "ground_state": {"method": "r²SCAN+rVV10", "program": "our DFT code", "energy_above_hull_meV_per_atom": 6, "magnetic_order": "none"}, "run_times": {"this_property": ["Our DFT code, r²SCAN+rVV10 single point with Bader charges (9 atoms, 120 k-points): 13 s on 16 vCPUs (Intel Xeon)."]}}